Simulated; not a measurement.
{"material": "amorphous SiO₂/largely crystalline HfO₂ with an oxide layer of 50% Ba and 50% Tl", "family": "dipole layers between amorphous silica and largely crystalline hafnia", "design": {"dopant": "Tl", "codopant": "Ba", "share": 50}, "added_cations_1e14_per_cm2": {"Ba": 3.63, "Tl": 3.63}, "method": "Learned potentials made this structure. NEP89 quenched the two films, and PET-MAD relaxed them, and then, with every mass set to 25 u, melted the middle of the stack at 5000 K, held it at 3200 K for 4.5 ps, cooled it to 1400 K in 9 ps and then to 100 K, and relaxed it. r²SCAN at 500 eV (PAW, Γ point, dipole correction) then relaxed it for up to 12 steps, towards 0.12 eV/Å. Atoms tagged 0 stayed where the potentials put them, and those tagged 2 moved as one body. The undoped stacks' and crystalline oxides' values were calculated beforehand in the DFT code, with the same PAW files. A threshold shift is the vacuum step of a blank, which is the same stack with a layer of HfO₂, less this stack's.", "check_against_measurements": "This method missed its check: for six elements, differences between mean shifts were 0.32 V off, where 0.25 was allowed and predicting no change gives 0.44. That supports a large change's direction, and not its size. The other quantities are unchecked. No measured shift was compared for Ba. No measured shift was compared for Tl.", "limits": "There is no silicon channel, gate metal or fixed charge, and the layer was put at the interface by hand. The potentials have no explicit long-range electrostatics. PET-MAD's energies favour large dipoles more than r²SCAN's do, so it probably exaggerates differences between layers. The slab's free faces can set its gap. The melt's height is fixed by an assumed volume for each oxide, which the added thickness mostly repeats.", "note": "This is one small glass. Its step scatters from glass to glass by 0.6 to 1.2 V, depending on the layer, so only the mean of many is a prediction. A state's shares are as the DFT code divides it among the atoms, and another division would give other shares.", "zero_of_the_shifts": "The blank only adds HfO₂ to HfO₂, which should shift nothing, yet its vacuum step lies 0.26 ± 0.05 V from that of the stack with no layer, for an unknown cause. So the zero of these shifts is unsure by about that much, and those from the blank were mostly more negative than the measured ones.", "threshold_shift_of_all_cells_V": {"mean": -1.198, "standard_error": 0.087, "cells": 123, "mean_from_the_stack_with_no_layer": -0.944}, "r2SCAN": {"vacuum_step_hafnia_less_silica_eV": -0.598, "slab_gap_eV": 3.404, "highest_filled_state_shares": {"Si": 0.01, "O": 0.62, "Hf": 0.04, "Ba": 0.01, "Tl": 0.32}, "lowest_empty_state_shares": {"Si": 0.01, "O": 0.36, "Hf": 0.08, "Ba": 0.07, "Tl": 0.47}, "threshold_shift_V": -1.424, "largest_force_left_eV_per_angstrom": 0.386, "dopants": {"Ba": {"effective_coordination_number": 5.47, "oxygen_bond_angstrom": 2.673, "share_of_its_oxygens_on_Si": 0.52, "share_of_its_oxygens_on_Hf": 0.61}, "Tl": {"effective_coordination_number": 4.84, "oxygen_bond_angstrom": 2.719, "share_of_its_oxygens_on_Si": 0.53, "share_of_its_oxygens_on_Hf": 0.58}}, "Si_O_Si_bridges": 43, "oxygens_on_one_Si": 9, "O_O_bonds": 0}, "structure_from_the_learned_potentials": {"cell_angstrom": [10.5, 10.5, 29.0], "elements": "Si O O Si O O Si O O O O O O O O O O O Si Si O Si O O O O Si Si O O Si O O Si Si O Si O Si Si O O O O Si Si O O O O O O O Si Si O O O Si Si Si O O Si O O O Si O O O Si O Hf Hf O Hf O O O Hf O O Hf O O O O O O Hf Hf Hf O O O O Hf O Hf Hf O O Hf Hf O O Hf O Hf Hf O Hf O Hf O Hf O O O O O Hf O O Hf O O O Hf O O O O O O O O O O O Hf O Hf O O Ba O Tl Ba Tl Tl O O Ba Ba O Tl", "tags": "11011001011100100110111101100100010001010000011110010010001101101000101011122212211221222112121122221112122112222112111122112212112121122122111211111111111111", "positions_angstrom": [[3.696, 10.3, 11.287], [3.675, 6.71, 9.629], [6.627, 9.704, 5.262], [7.826, 2.272, 13.114], [8.877, 7.919, 9.563], [6.718, 4.893, 7.456], [4.509, 2.993, 8.169], [5.877, 2.934, 9.078], [7.6, 8.615, 7.554], [9.809, 5.645, 11.488], [5.309, 5.086, 10.869], [7.016, 9.765, 10.022], [5.556, 5.339, 5.119], [1.045, 4.351, 5.779], [4.003, 9.822, 9.748], [8.348, 3.036, 8.119], [1.243, 9.675, 5.393], [8.159, 3.715, 12.352], [0.748, 6.256, 10.995], [0.204, 8.68, 6.169], [5.147, 7.498, 11.846], [6.791, 10.177, 11.579], [2.793, 9.157, 12.027], [0.782, 7.398, 9.901], [4.457, 6.346, 7.238], [7.562, 1.086, 11.956], [5.107, 6.6, 10.456], [7.862, 9.688, 6.339], [9.864, 2.401, 6.082], [1.4, 4.921, 10.206], [4.021, 10.445, 8.278], [7.293, 3.114, 5.671], [2.915, 6.08, 5.145], [0.7, 3.593, 9.629], [3.371, 5.82, 8.301], [4.822, 3.277, 6.589], [7.117, 3.914, 8.699], [7.819, 4.706, 9.944], [1.555, 5.878, 6.035], [8.249, 5.096, 11.466], [3.652, 4.265, 8.718], [3.831, 10.454, 5.158], [1.917, 5.953, 7.616], [3.85, 1.557, 8.368], [6.113, 4.17, 6.117], [1.974, 8.215, 13.088], [6.277, 7.28, 9.501], [6.242, 7.332, 14.384], [5.22, 0.005, 11.909], [1.891, 1.73, 6.011], [5.171, 9.845, 7.297], [10.391, 2.776, 10.632], [8.015, 0.734, 6.827], [0.844, 2.901, 6.516], [6.47, 7.47, 12.819], [9.223, 9.119, 5.661], [2.683, 10.059, 7.443], [0.941, 3.118, 8.129], [10.353, 8.636, 9.333], [7.392, 8.398, 9.157], [2.395, 0.167, 5.956], [2.716, 8.187, 14.542], [7.47, 6.288, 12.234], [8.362, 2.306, 6.648], [10.488, 9.954, 10.147], [4.749, 7.971, 5.239], [0.517, 7.113, 5.778], [4.431, 6.442, 5.624], [7.253, 8.939, 12.55], [0.293, 8.938, 7.776], [9.128, 1.784, 13.936], [5.069, 9.499, 5.698], [7.828, 8.997, 18.071], [6.448, 2.094, 19.787], [9.146, 0.096, 18.251], [3.698, 9.069, 22.062], [4.815, 7.32, 22.351], [6.18, 0.318, 23.823], [2.328, 0.039, 19.752], [3.696, 5.574, 22.062], [4.813, 0.319, 22.348], [6.516, 2.496, 14.01], [5.225, 2.054, 18.101], [7.479, 9.063, 23.452], [3.698, 2.072, 22.06], [0.233, 3.733, 20.176], [8.948, 5.566, 22.063], [6.224, 2.064, 21.865], [8.623, 0.313, 23.874], [5.149, 5.201, 17.829], [8.947, 7.366, 18.657], [2.23, 9.068, 23.455], [3.969, 3.778, 18.521], [3.374, 3.821, 23.875], [2.806, 9.988, 16.907], [7.317, 3.814, 19.382], [8.623, 3.812, 23.872], [4.813, 3.822, 22.348], [8.628, 7.315, 23.88], [7.475, 2.063, 23.449], [3.819, 0.374, 18.453], [7.479, 6.218, 17.9], [0.639, 9.025, 13.591], [2.227, 2.07, 23.451], [10.044, 1.773, 15.829], [0.931, 3.82, 23.824], [8.95, 9.063, 22.062], [1.207, 8.881, 19.821], [1.31, 1.201, 14.879], [10.067, 7.315, 22.354], [10.063, 3.815, 22.349], [0.978, 9.058, 21.871], [7.478, 5.564, 23.452], [0.07, 1.635, 17.896], [6.351, 9.053, 19.688], [3.379, 7.322, 23.881], [1.002, 1.913, 19.653], [7.623, 7.354, 20.142], [2.234, 7.295, 19.491], [2.3, 4.793, 18.412], [6.226, 9.061, 21.867], [6.186, 7.315, 23.825], [1.46, 9.847, 15.451], [2.695, 2.174, 18.561], [6.181, 3.818, 23.823], [2.227, 5.57, 23.454], [10.236, 0.33, 20.156], [0.974, 2.063, 21.867], [2.994, 1.225, 11.421], [1.018, 5.64, 19.678], [6.225, 5.565, 21.866], [10.264, 7.286, 20.309], [0.976, 5.564, 21.869], [4.862, 3.85, 20.246], [10.391, 8.909, 18.32], [3.374, 0.321, 23.873], [8.947, 2.062, 22.059], [5.146, 9.36, 18.123], [0.936, 7.314, 23.83], [0.932, 0.32, 23.824], [7.607, 0.511, 19.57], [6.368, 5.732, 19.578], [5.148, 7.342, 20.136], [10.064, 0.314, 22.349], [10.098, 10.098, 16.107], [10.052, 3.75, 15.728], [7.511, 4.06, 16.638], [1.564, 6.774, 12.333], [6.373, 0.404, 15.63], [4.81, 2.997, 11.928], [0.58, 3.919, 13.48], [1.14, 5.503, 16.299], [5.066, 0.344, 20.228], [10.266, 5.896, 18.127], [4.576, 7.535, 16.416], [0.433, 0.714, 12.053], [8.244, 1.391, 16.808], [8.851, 8.047, 14.964]]}, "structure_after_r2SCAN": {"cell_angstrom": [10.5, 10.5, 29.0], "elements": "Si O O Si O O Si O O O O O O O O O O O Si Si O Si O O O O Si Si O O Si O O Si Si O Si O Si Si O O O O Si Si O O O O O O O Si Si O O O Si Si Si O O Si O O O Si O O O Si O Hf Hf O Hf O O O Hf O O Hf O O O O O O Hf Hf Hf O O O O Hf O Hf Hf O O Hf Hf O O Hf O Hf Hf O Hf O Hf O Hf O O O O O Hf O O Hf O O O Hf O O O O O O O O O O O Hf O Hf O O Ba O Tl Ba Tl Tl O O Ba Ba O Tl", "tags": "11011001011100100110111101100100010001010000011110010010001101101000101011122212211221222112121122221112122112222112111122112212112121122122111211111111111111", "positions_angstrom": [[3.783, 10.227, 11.286], [3.67, 6.688, 9.641], [6.627, 9.704, 5.262], [7.991, 2.214, 12.869], [8.866, 7.724, 9.468], [6.718, 4.893, 7.456], [4.509, 2.993, 8.169], [5.88, 2.932, 9.069], [7.6, 8.615, 7.554], [9.887, 5.668, 11.447], [5.312, 5.038, 10.866], [7.014, 9.662, 9.939], [5.556, 5.339, 5.119], [1.045, 4.351, 5.779], [4.026, 9.784, 9.727], [8.348, 3.036, 8.119], [1.243, 9.675, 5.393], [8.295, 3.683, 12.182], [0.803, 6.309, 10.957], [0.204, 8.68, 6.169], [5.211, 7.475, 11.812], [6.867, 10.122, 11.48], [2.894, 9.063, 12.012], [0.798, 7.6, 10.034], [4.457, 6.346, 7.238], [7.638, 1.045, 11.737], [5.114, 6.547, 10.449], [7.862, 9.688, 6.339], [9.864, 2.401, 6.082], [1.378, 5.02, 10.053], [4.021, 10.445, 8.278], [7.293, 3.114, 5.671], [2.915, 6.08, 5.145], [0.795, 3.594, 9.626], [3.371, 5.82, 8.301], [4.822, 3.277, 6.589], [7.117, 3.914, 8.699], [7.857, 4.752, 9.88], [1.555, 5.878, 6.035], [8.335, 5.103, 11.391], [3.652, 4.265, 8.718], [3.831, 10.454, 5.158], [1.917, 5.953, 7.616], [3.85, 1.557, 8.368], [6.113, 4.17, 6.117], [2.116, 8.069, 13.061], [6.257, 7.188, 9.442], [6.369, 7.304, 14.32], [5.309, -0.057, 11.869], [1.891, 1.73, 6.011], [5.171, 9.845, 7.297], [10.665, 2.725, 10.708], [8.015, 0.734, 6.827], [0.844, 2.901, 6.516], [6.551, 7.452, 12.755], [9.223, 9.119, 5.661], [2.683, 10.059, 7.443], [0.941, 3.118, 8.129], [10.239, 8.633, 9.296], [7.385, 8.288, 9.12], [2.395, 0.167, 5.956], [2.838, 8.016, 14.516], [7.531, 6.252, 12.183], [8.362, 2.306, 6.648], [10.059, 10.007, 10.006], [4.749, 7.971, 5.239], [0.517, 7.113, 5.778], [4.431, 6.442, 5.624], [7.362, 8.894, 12.441], [0.293, 8.938, 7.776], [9.331, 1.718, 13.614], [5.069, 9.499, 5.698], [8.454, 8.875, 17.517], [7.144, 1.986, 19.098], [9.662, 0.045, 17.732], [4.365, 8.962, 21.382], [5.483, 7.213, 21.67], [6.848, 0.21, 23.143], [3.0, 0.087, 19.37], [4.364, 5.467, 21.382], [5.48, 0.212, 21.668], [6.717, 2.454, 13.807], [5.85, 1.925, 17.458], [8.146, 8.956, 22.771], [4.365, 1.964, 21.38], [0.953, 3.668, 19.471], [9.616, 5.459, 21.382], [6.892, 1.956, 21.184], [9.29, 0.206, 23.193], [5.888, 5.04, 17.239], [9.631, 7.256, 18.009], [2.898, 8.96, 22.775], [4.658, 3.642, 17.869], [4.041, 3.714, 23.194], [3.081, 9.691, 16.858], [8.023, 3.712, 18.864], [9.29, 3.705, 23.192], [5.48, 3.715, 21.668], [9.295, 7.208, 23.199], [8.143, 1.956, 22.769], [4.41, 0.309, 17.952], [8.246, 6.05, 17.294], [0.744, 8.788, 13.552], [2.895, 1.962, 22.77], [10.439, 1.717, 15.396], [1.599, 3.713, 23.144], [9.617, 8.956, 21.382], [1.911, 8.893, 19.059], [1.653, 0.83, 14.708], [10.734, 7.208, 21.674], [10.73, 3.708, 21.669], [1.646, 8.951, 21.191], [8.145, 5.457, 22.771], [0.718, 1.433, 17.303], [6.989, 8.932, 19.05], [4.047, 7.215, 23.201], [1.664, 1.814, 19.028], [8.32, 7.215, 19.52], [2.947, 7.284, 18.832], [3.094, 4.816, 17.794], [6.894, 8.954, 21.187], [6.853, 7.208, 23.144], [1.52, 9.522, 15.503], [3.296, 2.1, 17.859], [6.849, 3.711, 23.142], [2.895, 5.463, 22.774], [10.898, 0.162, 19.488], [1.642, 1.956, 21.186], [3.053, 1.134, 11.423], [1.734, 5.59, 19.017], [6.893, 5.458, 21.186], [10.985, 7.28, 19.598], [1.643, 5.456, 21.188], [5.523, 3.682, 19.584], [11.113, 8.831, 17.436], [4.041, 0.214, 23.193], [9.615, 1.955, 21.378], [5.78, 9.352, 17.464], [1.604, 7.207, 23.149], [1.599, 0.212, 23.144], [8.21, 0.308, 19.136], [7.114, 5.587, 18.959], [5.812, 7.218, 19.394], [10.731, 0.207, 21.669], [10.019, 10.116, 15.609], [10.534, 3.682, 15.148], [7.928, 4.008, 15.88], [1.742, 6.64, 12.264], [7.005, 0.128, 15.349], [4.872, 2.903, 11.947], [1.196, 3.698, 12.983], [1.794, 5.224, 15.633], [5.693, 0.239, 19.579], [11.036, 5.865, 17.446], [4.609, 7.295, 16.484], [0.522, 0.41, 11.947], [8.714, 1.571, 16.669], [8.92, 7.718, 14.799]]}, "run_times": ["melt and quench of 2 cells with the learned potential PET-MAD, 64 runs (158 atoms): 1,939 to 5,186 s each on 4 vCPUs (AMD EPYC, Intel Xeon).", "r²SCAN relaxation, 123 runs (158 atoms): 122 to 1,612 s each on 16 vCPUs (AMD EPYC, Intel Xeon).", "HSE06 single point, 4 runs (158 atoms): 371 to 1,193 s each on 16 vCPUs (AMD EPYC, Intel Xeon)."]}